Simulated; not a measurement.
{"formula": "ZrTi3Mn2", "space_group": "P4/mmm", "property": "magnetic ordering temperature, exchange couplings and magnons", "method": {"name": "r²SCAN linear response, with a classical Monte Carlo", "program": "The DFT code and UppASD 6.0.2"}, "notes": ["The spins are turned slightly, with all the electrons free to relax, and the energy is mapped on E = −Σ J e·e over pairs of unit vectors, so a positive J favours parallel spins.", "The response is on a k-mesh of 972 points, with 72 empty bands and a smearing of 0.1 eV.", "The Curie–Weiss temperature is much rougher than an ordering temperature, and can have the wrong sign where couplings compete.", "A coupling's neighbours are the number of such pairs that an atom of its first site has, on average.", "An element's sites are numbered as they come in the structure.", "The remaining notes are on the crystal's structure and ground state.", "r²SCAN can give a metal moments that are too large, or that the real one lacks, and can choose the wrong order."], "caution": "Some of these results are doubtful; see the notes after them.", "values": {"curie_temperature_K": 452, "mean_field_temperature_K": 604, "curie_weiss_temperature_K": 604, "model_keeps_the_order": true, "magnon_bandwidth_meV": 373, "mean_spins_within_spheres_μB": {"Mn": 1.18}, "chief_couplings": [{"pair": "Mn–Mn", "distance_Å": 3.02, "neighbours": 4, "J_meV": 20.5}, {"pair": "Mn–Mn", "distance_Å": 3.04, "neighbours": 1, "J_meV": 9.9}, {"pair": "Mn–Mn", "distance_Å": 4.28, "neighbours": 4, "J_meV": 8.3}, {"pair": "Mn–Mn", "distance_Å": 4.28, "neighbours": 4, "J_meV": 4.6}, {"pair": "Mn–Mn", "distance_Å": 5.25, "neighbours": 4, "J_meV": 1.6}, {"pair": "Mn–Mn", "distance_Å": 6.05, "neighbours": 2, "J_meV": -1.9}, {"pair": "Mn–Mn", "distance_Å": 6.05, "neighbours": 2, "J_meV": -1.3}, {"pair": "Mn–Mn", "distance_Å": 6.77, "neighbours": 12, "J_meV": 0.5}, {"pair": "Mn–Mn", "distance_Å": 8.37, "neighbours": 4, "J_meV": 0.6}]}, "structure": {"cell": {"a": 3.024, "c": 10.24}, "sites": [["Zr", "1a", 0, 0, 0], ["Ti", "1d", 0.5, 0.5, 0.5], ["Ti", "2h", 0.5, 0.5, 0.2183], ["Mn", "2g", 0, 0, 0.3516]], "relaxed_in": "r²SCAN", "starting_structure": "a calculated one from the Alexandria database"}, "ground_state": {"method": "r²SCAN", "program": "dft", "energy_above_hull_meV_per_atom": 56, "magnetic_order": "ferrimagnetic"}, "notes_on_the_results": {"notes": ["In this calculation it is a metal. The moments on Ti1 (0.56 μB) and Ti2 (0.55 μB) count as induced, and not as spins.", "All of one atom's couplings add up to: Mn +156 meV. The model fades them out between 7 and 14 Å, and each sum is of the faded ones, though the chief couplings are given whole.", "In the model this order is stable against every small turn, so no spiral, canting or other order lies lower.", "Pairs with the small moments of Mn carry 62% of the couplings. Such moments change their size as they turn, which the model leaves out, so the temperatures are rough.", "The magnons are from linear spin-wave theory without anisotropy, and the stiffness D of ħω = Dq² is 2930 meV Å², the geometric mean of three principal values that run from 1200 to 4600. That is an exchange stiffness A of 5.3 pJ/m. The stiffness is for the crystal's own net moment, which is 0.18 times the sum of the model's spins. With the two so far apart, neither stiffness is given as a value. The higher magnons would be broadened by the electrons' spin flips.", "Moments this small change their size as they turn, which the model leaves out, so the temperatures may be wrong by a factor of two or more.", "The remaining notes are on the crystal's structure and ground state.", "In its magnetic order, a distortion shifts atoms by up to 0.02 Å, which is averaged out in the structure that is given."]}, "run_times": {"this_property": ["r²SCAN single point (6 atoms, 243 k-points, spin-polarised, light settings): 16 s on 4 vCPUs (AMD EPYC).", "r²SCAN single point with exchange couplings (6 atoms, 972 k-points, spin-polarised): 8.3 min on 16 vCPUs (AMD EPYC).", "UppASD, classical Heisenberg Monte Carlo temperature scan with the model's ground state and spin waves (2 spins and 249 couplings per cell, supercells of some thousands of spins): 28 s on 16 vCPUs (Intel Xeon).", "Together these used 2.4 vCPU-hours."]}}